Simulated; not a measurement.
{"formula": "NaBiCd2O4", "space_group": "I-4m2", "property": "band gap", "method": {"name": "HSE06, without phonons or spin–orbit coupling, but for the values that name the coupling", "program": "dft", "known_error": "In our tests on 56 compounds of Tl, Pb or Bi, HSE06 without spin–orbit coupling missed the measured gap by 0.5 eV on average, and was usually too wide."}, "notes": ["The change that spin–orbit coupling makes to the gap is from HSE06 made self-consistent with it.", "The gap with the coupling is the one to compare with measurement.", "In our tests on 16 gaps under 4 eV, HSE06 with the coupling was 0.2 eV narrower than measured on average, and it can be 1 eV narrower in an ionic crystal.", "Coordinates of k are in the reciprocal axes of the conventional cell.", "The remaining notes are on the crystal's structure and ground state.", "The ground state's two gaps alone don't show whether spin–orbit coupling has inverted the bands."], "values": {"band_gap_eV": 1.45, "gap_type": "direct", "valence_top_at": "zone-boundary point k = (0.5, 0.5, 0)", "conduction_bottom_at": "zone-boundary point k = (0.5, 0.5, 0)", "least_direct_gap_eV": 1.45, "band_gap_with_spin_orbit_eV": 0.7, "least_direct_gap_with_spin_orbit_eV": 0.7}, "structure": {"cell": {"a": 4.823, "c": 9.34}, "sites": [["Na", "2a", 0, 0, 0], ["Bi", "2c", 0, 0.5, 0.25], ["Cd", "2b", 0, 0, 0.5], ["Cd", "2d", 0, 0.5, 0.75], ["O", "4e", 0, 0, 0.2559], ["O", "4f", 0, 0.5, 0.5026]], "relaxed_in": "r²SCAN", "starting_structure": "a calculated one from the Alexandria database"}, "ground_state": {"method": "r²SCAN", "program": "dft", "energy_above_hull_meV_per_atom": 58, "band_gap_eV": 1.05, "band_gap_with_spin_orbit_eV": 0.37, "magnetic_order": "none"}, "run_times": {"this_property": ["HSE06 single point with band energies (8 atoms, 147 k-points, bands at 3 k-points): 27 s on 16 vCPUs (Intel Xeon).", "HSE06+SOC single point with band energies (8 atoms, 147 k-points, bands at 2 k-points): 2.4 min on 16 vCPUs (Intel Xeon).", "Together these used 45 vCPU-minutes."]}}